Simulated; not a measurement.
{"formula": "C11H10CuN4O5", "space_group": "P-1", "property": "magnetic ground state among collinear orders", "method": {"name": "r²SCAN+rVV10", "program": "dft", "known_error": "On insulators without a U in our tests, it told rightly whether a magnet has a net moment or is an antiferromagnet in 124 of 135, missed measured ordered moments by 0.4 μB on average, and gave an order to 9 of 22 that really have none. Its competing phases and elements may have used any of our builds. Put on one zero, their energies agreed within 0.13 meV per atom in nine of ten, but about one magnetic run in fifty ended in another state."}, "notes": ["The moments are spins alone, and a site's is that within a sphere whose radius is about 0.4 of its atom's shortest bond.", "A label such as O1 counts that element's sites, in the structure's order.", "r²SCAN binds monovalent Cu in oxides too weakly against divalent Cu and the metal, by about 0.1 eV for each Cu atom in our test against measurement. So it makes Cu₂O unstable against CuO and Cu, though the real one is stable.", "Without a U, the gap in r²SCAN+rVV10 of a compound with moments on an open d shell can be several times too narrow."], "caution": "Some of these results are doubtful; see the notes after them.", "values": {"magnetic_order": "antiferromagnetic", "kind_of_order_is_decided_in_this_method": false, "net_moment_μB_per_formula_unit": 0.0, "site_moments_μB": {"Cu": [0.65, -0.65], "O1": [0.07, -0.07], "O4": [0.05, -0.05], "N1": [0.06, -0.06], "N2": [0.03, -0.03]}, "list_of_orders": [{"order": "spins opposed in all of the Cu–Cu pairs at 5.62 Å, none at 7.15 Å, none at 7.25 Å and none at 7.40 Å", "energy_meV_per_magnetic_atom": -0.1}, {"order": "the ground state's order (spins opposed in all of the Cu–Cu pairs at 5.62 Å, all at 7.15 Å, none at 7.25 Å and all at 7.40 Å)", "energy_meV_per_magnetic_atom": -0.1}, {"order": "spins opposed in all of the Cu–Cu pairs at 5.62 Å, none at 7.15 Å, all at 7.25 Å and none at 7.40 Å", "energy_meV_per_magnetic_atom": -0.1}, {"order": "spins opposed in all of the Cu–Cu pairs at 5.62 Å, all at 7.15 Å, all at 7.25 Å and all at 7.40 Å", "energy_meV_per_magnetic_atom": -0.1}, {"order": "parallel spins", "energy_meV_per_magnetic_atom": 0}]}, "structure": {"cell": {"a": 7.25, "b": 7.845, "c": 11.407, "alpha": 80.35, "beta": 88.65, "gamma": 63.17}, "sites": [["Cu", "2i", 0.084, 0.1346, 0.2708], ["C", "2i", 0.0049, 0.8635, 0.1789], ["C", "2i", 0.1006, 0.2411, 0.8373], ["C", "2i", 0.1758, 0.8774, 0.1074], ["C", "2i", 0.1864, 0.3717, 0.3891], ["C", "2i", 0.1866, 0.0232, 0.6591], ["C", "2i", 0.2104, 0.8922, 0.5709], ["C", "2i", 0.2557, 0.2321, 0.7604], ["C", "2i", 0.2657, 0.4925, 0.4136], ["C", "2i", 0.2995, 0.1241, 0.6691], ["C", "2i", 0.3643, 0.3232, 0.2172], ["C", "2i", 0.4052, 0.5149, 0.3352], ["O", "2i", 0.1031, 0.7978, 0.5927], ["O", "2i", 0.162, 0.6144, 0.8596], ["O", "2i", 0.2396, 0.7873, 0.0239], ["O", "2i", 0.2451, 0.9867, 0.1411], ["O", "2i", 0.3239, 0.8811, 0.4875], ["N", "2i", 0.0419, 0.0314, 0.7347], ["N", "2i", 0.2317, 0.287, 0.2923], ["N", "2i", 0.4052, 0.2502, 0.117], ["N", "2i", 0.4573, 0.4309, 0.2398], ["H", "2i", 0.0643, 0.3279, 0.9069], ["H", "2i", 0.0826, 0.338, 0.4469], ["H", "2i", 0.1672, 0.6641, 0.9318], ["H", "2i", 0.2255, 0.5646, 0.49], ["H", "2i", 0.2966, 0.5915, 0.8269], ["H", "2i", 0.3426, 0.3094, 0.7737], ["H", "2i", 0.3574, 0.1509, 0.1045], ["H", "2i", 0.4201, 0.114, 0.6083], ["H", "2i", 0.4788, 0.6031, 0.3516], ["H", "2i", 0.5188, 0.2595, 0.0664]], "relaxed_in": "r²SCAN+rVV10", "starting_structure": "a measured one from the Crystallography Open Database"}, "ground_state": {"method": "r²SCAN+rVV10", "program": "dft", "energy_above_hull_meV_per_atom": 182}, "notes_on_the_results": {"notes": ["By their coarse meshes of k-points, the list's energies can be several meV off.", "The lowest orders that were compared lie within 1 meV per magnetic atom of each other, so in this method the crystal would order only below about 10 K, if at all, unless other pairs of spins couple more strongly.", "Its volume ends 6% smaller than in the measured structure from which it began. The calculation leaves out thermal and zero-point expansion.", "The magnetic order is undecided, since the lowest states are too close to rank with confidence. One of them has a net moment of 1.0 μB per formula unit, and the values are for another. Spins are opposed in all of the Cu–Cu pairs at 5.62 Å and in all at 7.15 Å. The spins form alternating (001) layers, 5.2 to 6.1 Å apart.", "This is the lowest state found from 17 collinear starts. The list's distances and energies, per Cu, are from rougher runs with fewer k-points, on the structure relaxed from parallel spins. With the full k-points, and relaxed only where that promised a gain, this state lies 0.1 meV per Cu below parallel spins. Relaxing this order promised next to no gain, so its structure is the one to which the parallel start relaxed. The gap depends on the order: in r²SCAN+rVV10 and on the same k-points, another state, with a net moment of 1.0 μB per formula unit, has a gap that is 0.05 eV narrower. The list leaves out further states, from −0.1 up."]}}